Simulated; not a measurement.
{"reaction": "[Hg(C₂O₄)(H₂O)₃] ⇌ [Hg(C₂O₄)(OH)(H₂O)]⁻ + H₂O + H⁺", "what": "Loss of a proton from Hg(II) with 1 × oxalate, at a net charge of 0", "ligand": {"name": "oxalate", "as_a_neutral_molecule": "C₂H₂O₄", "SMILES_without_its_movable_protons,_and_with_its_donors_numbered": "[O-:1]C(=[O:2])C([O-:3])=[O:4]"}, "about": "An equilibrium in water at 25 °C and infinite dilution, of the sort that decides what wet etches, cleans and polishes dissolve and keep in solution. A complex here has one central atom, and is given in its lowest form found, with whatever number of bound waters that has. Ions and ligands are crossed to fill series, so many of these species would really precipitate, polymerise or react further, or form too slowly to be seen, and none of that is considered.", "series": ["Loss of a proton from M(II) with 1 × oxalate, at a net charge of 0", "Loss of a proton from Hg(II) with 1 × L, at a net charge of 0", "Loss of a proton from Hg(II) with n × oxalate, at a net charge of +2 − 2n", "Loss of a proton from Hg(II) with 1 × oxalate, at a net charge of q"], "method": {"solvent": "There are two models of the water, both inside a continuum. The fuller one gives each solute 12 explicit outer waters, beyond any that are bound to its centre. The other has no outer waters. The continuum has no hydrogen bonds, and hydrates small or highly charged ions too weakly, so without outer waters a reaction that neutralises charge is often too favourable by many powers of ten.", "structures": "The learned potential OrbMol-v2, with a cheap continuum and corrections from DFT, searched the number of bound waters, the donors, the protons' places, the shape and the conformation. The lowest forms were then relaxed in B3LYP-D4 by PySCF, in C-PCM water with SMD's radii, with def2-SVP on H to F, def2-TZVP on heavier atoms (less the main groups' f functions), and diffuse functions on N, chalcogens and halogens. They were ranked by their free energy in ωB97M-V, the main method, less 8 kJ/mol for each bound water, which is our estimate of its gain from outer waters. The lowest was given outer waters, as were any close second and any likely form with one or two more bound waters, which may last only among outer ones. The lowest of those was then taken, by that method and the potential's vibrations, or by DFT's own where those were in doubt. It's used in every method. The model with no outer waters uses the form from which that cluster was begun, which needn't be its own lowest. Except under its clusters, a species is described below as it is with no outer waters.", "outer_waters": "The learned potential searched about 250 arrangements of the outer waters on that form, and B3LYP-D4 relaxed the whole of the likeliest cluster in which the solute keeps its protons and ligands. Its vibrations are from one-sided differences of DFT's forces, less the potential's estimate of their anharmonic error. A solute X has the chemical potential of X(H₂O)₁₂, less that of (H₂O)₁₂ at a twelfth of the liquid's concentration. One minimum so stands for the liquid's many arrangements. Bound waters may come off as it relaxes, which leaves more than 12 outer ones, and those further ones are subtracted at water's own chemical potential. The solute's conformation isn't searched again among the waters, so it may keep an inner hydrogen bond that they would really open. A free ligand, or an ion with only water's ligands, usually has the mean of two or three independent searches. Any CCSD(T) value with outer waters is ωB97M-V's, plus what CCSD(T) changes in the reaction without them, in which each proton is for this counted as H₃O⁺ less H₂O. There is none if a species has another form among the waters.", "free_energies": "All methods share the terms for nuclear motion: a rigid rotor with B3LYP-D4's unscaled harmonic vibrations, from differences of its forces, with Grimme's free-rotor entropy for modes under about 100 cm⁻¹. Small imaginary wavenumbers, which waters' nearly free turns often give, count as real. The terms include the spin's multiplicity and the symmetry number, which for a complex and its clusters is that of its donors on the nearest ideal polyhedron, halved if it's chiral and its ligand isn't. A linear complex has the whole molecule's, if that is larger. Other forms, conformers and orbital degeneracy aren't counted. Solutes are at 1 mol/L, and water is the pure liquid.", "energies": "Final energies are single points by PySCF, in the def2-TZVPD basis with density fitting, in SMD's continuum of water at 25 °C, with SMD18's radii for Br and I and at least 2 Å for each metal. Elements past Kr have def2's scalar-relativistic core potentials, and there is no other relativity, no spin–orbit coupling and no counterpoise correction. The second continuum is C-PCM, with 1.2 times the van der Waals radii (1.32 Å for H, and at least 2.4 Å for metals) and no surface tensions. The values in a vacuum are on the same structures. There most ions with two or more negative charges don't bind their last electrons, which only the basis holds in. CCSD(T) is a composite estimate of its basis limit in a vacuum, with ωB97M-V's solvation energy added: Hartree–Fock in quadruple zeta, MP2's correlation extrapolated from triple and quadruple zeta (both by PySCF), and Psi4's DLPNO-CCSD(T) less its local MP2 in triple zeta, with its normal cut-offs, but for a tight one on pairs and looser ones on triples. The bases are jun-cc-pV(n+d)Z for H, B to F and Al to Cl, cc-pwCVnZ for the d block, and aug-cc-pwCVnZ less its highest diffuse shell for the heavier p block, with core potentials from Cu on. The d block's outer cores and the heavier p block's d shells are correlated, and other cores are frozen. On 14 small reactions of ours, the local approximation was 0.014 eV (0.6% of their mean size) from canonical CCSD(T) on average, and at most 0.04 eV (3%), and bound every complex a little too weakly.", "water": "With outer waters, a water molecule's chemical potential is the step from (H₂O)₁₂ to (H₂O)₁₃, by the means of about 16 searches of each. Without them, it's that of one molecule in the continuum, at 55.34 mol/L.", "protons": "With outer waters, the proton's chemical potential is calculated, as the step from (H₂O)₁₂ to H⁺(H₂O)₁₂. Without them it isn't calculated: its hydration free energy is −1112.5 kJ/mol, which Tissandier and colleagues derived from measurements (as given by Kelly, Cramer and Truhlar, J. Phys. Chem. B 111, 408).", "properties": "Charges, spins and Wiberg's bond orders are of ωB97M-V's orbitals in SMD, in intrinsic atomic orbitals that are built on the free atoms' Hartree–Fock orbitals. The frontier levels are that calculation's too, where the lowest empty one is often a diffuse state, and the dipole is about the centre of mass.", "tests": "Of 464 species that were searched again with twice the starts, 13 came out over 14 kJ/mol lower with outer waters, which is 2.5 powers of ten in a constant, and 13 as much higher. The largest fall was 25 kJ/mol. Of 925 searches of outer waters on ions that had several, 1 ended over 25 kJ/mol above their middle one, or the lower of two. Such a stray is left out, but wouldn't be noticed in a complex with a ligand, which nearly always has only one. In 189 reactions with no outer waters, ωB97M-V/def2-QZVPPD was 2.9 kJ/mol from the main method on average (4.2% of their free energies' mean size). In 189 reactions with no outer waters, ωB97M-V by Psi4 was 0.9 kJ/mol from the main method on average (1.3% of their free energies' mean size).", "runs": "The runs below include those on rival forms, whose warnings needn't apply to the forms that are used."}, "results": [{"model": "with 12 outer waters", "equation": "[Hg(C₂O₄)(H₂O)₃] ⇌ [Hg(C₂O₄)(OH)(H₂O)]⁻ + H₂O + H⁺", "known_error": "Against 183 pKa values of complexes and oxoacids that were measured, or follow from measured constants, ωB97M-V's values with 12 outer waters were 1.6 powers of ten off on average (26% of their mean size), with a mean error of −0.3. The other methods' average misses were: PBE0-D3(BJ) 2.2, r²SCAN-D4 2.6, CCSD(T) 2.1 (on 81). Between like-charged cases that differ only in the ion or the ligand, the 1548 changes were off by 55% of their measured mean size, and 90% of the 1221 of a power of ten or more had the right sign. Within one oxidation state, the 563 changes were off by 80% of their measured mean size, and 85% of the 362 of a power of ten or more had the right sign. The check of ωB97M-V, whose marks were 2 powers of ten, 50% and 85%, was missed. For the 50 with this case's charges, the mean error was −1.0, with a standard deviation of 2.2. For the 3 with this ion, the mean error was +0.3. Too few have this ligand to give an error for those.", "scatter": "Independent searches of one solute's outer waters scatter by about 6 kJ/mol, which here is a standard deviation of about 1.4 in the value.", "pKa": {"ωB97M-V": 7.2, "PBE0-D3(BJ)": 4.1, "r²SCAN-D4": 4.9, "CCSD(T)": 5.3}, "agreement": "The 4 methods agree in sign, and span 3.1, or 43% of ωB97M-V's value. They share the structures and the model of the water, whose errors aren't in that spread."}, {"model": "with no outer waters", "equation": "[Hg(C₂O₄)(H₂O)₃] ⇌ [Hg(C₂O₄)(OH)(H₂O)]⁻ + H₂O + H⁺", "known_error": "Against 184 pKa values of complexes and oxoacids that were measured, or follow from measured constants, ωB97M-V's values with no outer waters were 3.7 powers of ten off on average (61% of their mean size), with a mean error of −1.6. The other methods' average misses were: PBE0-D3(BJ) 3.7, r²SCAN-D4 3.6, LC-ωPBE-D3(BJ) 3.8, CCSD(T) 4.3 (on 98). Between like-charged cases that differ only in the ion or the ligand, the 1583 changes were off by 91% of their measured mean size, and 87% of the 1256 of a power of ten or more had the right sign. Within one oxidation state, the 564 changes were off by 118% of their measured mean size, and 85% of the 363 of a power of ten or more had the right sign. The check of ωB97M-V, whose marks were 2 powers of ten, 50% and 85%, was missed. For the 51 with this case's charges, the mean error was −1.4, with a standard deviation of 3.9. For the 3 with this ion, the mean error was −1.8. Too few have this ligand to give an error for those.", "pKa": {"ωB97M-V": 0.2, "PBE0-D3(BJ)": 0.8, "r²SCAN-D4": 0.2, "LC-ωPBE-D3(BJ)": 1.5, "CCSD(T)": 0.0}, "agreement": "The 5 methods agree in sign, and span 1.5. They share the structures and the model of the water, whose errors aren't in that spread.", "in_another_continuum": {"ωB97M-V in C-PCM": -1.6}}], "free_energy's_parts_kJ_per_mol": {"ωB97M-V energy in a vacuum": 1232.3, "ωB97M-V SMD solvation": -42.5, "the protons' cited hydration": -1112.5, "B3LYP-D4 nuclear motion, with spin and symmetry": -75.9, "total with no outer waters": 1.3, "ωB97M-V change to the model with outer waters": 39.9, "total with 12 outer waters": 41.2}, "species": [{"species": "[Hg(C₂O₄)(H₂O)₃]", "spin": "singlet", "coordination_number": 5, "shape": "distorted square pyramidal", "opposite_each_other": ["H₂O and carboxyl O of C₂O₄"], "bonds_to_the_centre": [{"donor": "carboxyl O of C₂O₄", "B3LYP-D4_lengths_Å": [2.276, 2.282], "ωB97M-V_bond_orders": [0.19, 0.18]}, {"donor": "H₂O", "B3LYP-D4_lengths_Å": [2.354, 2.419, 2.422], "ωB97M-V_bond_orders": [0.13, 0.12, 0.11]}], "ωB97M-V_charges_e": {"Hg": 1.51, "C₂O₄": -1.74, "H₂O, on average": 0.08}, "most_positive_proton": {"on": "O", "ωB97M-V_charge_e": 0.438, "B3LYP-D4_bond_length_Å": 0.973}, "ωB97M-V_levels_eV": {"highest filled": -9.603, "lowest empty": -0.222}, "ωB97M-V_dipole_D": 28.09, "ωB97M-V_SMD_solvation_energy_kJ_per_mol": -320.5, "CCSD_T1_diagnostic": 0.0182, "B3LYP-D4_zero_point_energy_kJ_per_mol": 253.9, "symmetry_number": 1, "searched": {"relaxations by the learned potential": 220, "constitutions ranked by DFT": 29, "forms that DFT began to relax": 9}, "other_forms": [{"form": "[Hg(C₂HO₄)(OH)(H₂O)]", "spin": "singlet", "shape": "T-shaped", "donors": {"carboxyl O of C₂HO₄": 1, "OH": 1, "H₂O": 1}, "the_ligands'_movable_protons_are_on": {"carboxyl O": 1}, "free_energy_above_it_with_no_outer_waters_kJ_per_mol": {"ωB97M-V": 2.3, "PBE0-D3(BJ)": -11.9, "r²SCAN-D4": -7.5, "LC-ωPBE-D3(BJ)": -5.6}}, {"form": "[Hg(C₂HO₄)(OH)]", "spin": "singlet", "shape": "linear", "donors": {"carboxyl O of C₂HO₄": 1, "OH": 1}, "the_ligands'_movable_protons_are_on": {"carboxyl O": 1}, "free_energy_above_it_with_no_outer_waters_kJ_per_mol": {"ωB97M-V": -2.5, "PBE0-D3(BJ)": -19.1, "r²SCAN-D4": -10.8, "LC-ωPBE-D3(BJ)": -13.5}}], "B3LYP-D4_harmonic_wavenumbers_cm⁻¹": "11i 3i 14 38 54 65 67 72 78 89 92 130 190 220 232 285 357 427 460 488 494 495 513 524 566 573 766 855 886 1315 1419 1570 1572 1574 1646 1648 3736 3739 3743 3811 3815 3821", "B3LYP-D4_atoms_Å": "Hg 0.000 0.000 0.000; O 0.572 -2.056 -0.791; C 0.573 -2.170 -2.065; O 0.868 -3.205 -2.676; C 0.170 -0.900 -2.912; O -0.121 0.168 -2.273; O 0.159 -1.005 -4.145; O -1.900 0.748 1.171; O 0.950 2.212 0.263; O 0.873 -0.508 2.198; H -1.640 1.027 2.066; H -2.255 1.549 0.750; H 1.709 2.313 -0.336; H 1.321 2.309 1.156; H 1.622 0.082 2.389; H 1.256 -1.401 2.181", "forms_compared_with_outer_waters": {"about": "Each is from its own search, and as DFT left it. Their free energies are by ωB97M-V and the learned potential's vibrations, and are unsure by about 10 kJ/mol. ", "forms": [{"form": "[Hg(C₂O₄)(H₂O)₃]", "spin": "singlet", "shape": "trigonal bipyramidal", "donors": {"carboxyl O of C₂O₄": 2, "H₂O": 3}, "free_energy_kJ_per_mol": 0}, {"form": "[Hg(C₂O₄)(H₂O)₄]", "spin": "singlet", "shape": "octahedral", "donors": {"carboxyl O of C₂O₄": 2, "H₂O": 4}, "free_energy_kJ_per_mol": 3}, {"form": "[Hg(C₂HO₄)(OH)(H₂O)₂]", "spin": "singlet", "shape": "seesaw", "donors": {"carboxyl O of C₂HO₄": 1, "OH": 1, "H₂O": 2}, "the_ligands'_movable_protons_are_on": {"carboxyl O": 1}, "free_energy_kJ_per_mol": 33}]}, "its_clusters_with_outer_waters": [{"hydrogen_bonds_given_to_the_outer_waters": 6, "hydrogen_bonds_taken_from_them": 7, "ωB97M-V_charge_on_them_e": 0.08, "B3LYP-D4_bonds_to_the_centre_Å": {"carboxyl O of C₂O₄": [2.307, 2.309], "H₂O": [2.269, 2.423, 2.451]}, "ωB97M-V_chemical_potential_less_that_with_no_outer_waters_kJ_per_mol": -25.9}], "the_first_cluster's_B3LYP-D4_atoms_Å": "Hg 0.000 0.000 0.000; O -0.249 -2.163 -0.763; C 0.251 -2.403 -1.899; O 0.368 -3.545 -2.388; C 0.752 -1.172 -2.735; O 0.587 -0.025 -2.233; O 1.294 -1.377 -3.845; O -1.622 1.001 1.232; O 1.474 1.912 0.204; O 1.146 -0.979 1.933; H -1.482 0.638 2.151; H -1.360 1.963 1.261; H 2.086 1.958 -0.584; H 2.064 1.664 0.958; H 1.940 -0.405 2.062; H 1.480 -1.877 1.686; O 0.661 -5.232 -0.215; H 0.486 -4.717 -1.040; H 1.188 -5.994 -0.501; O 3.174 0.836 2.061; H 3.910 0.651 1.422; H 3.577 1.223 2.852; O -0.631 3.488 1.005; H -0.424 3.969 1.820; H 0.224 3.097 0.707; O 3.831 -2.721 -3.329; H 3.113 -2.147 -3.654; H 3.460 -3.620 -3.477; O -0.994 -0.268 3.516; H -0.166 -0.607 3.102; H -0.704 0.278 4.262; O 1.202 -3.305 -5.864; H 1.188 -2.628 -5.150; H 1.770 -2.928 -6.552; O 2.154 -3.397 1.143; H 1.612 -4.102 0.699; H 2.729 -3.858 1.770; O 3.361 1.985 -1.709; H 3.223 1.535 -2.576; H 3.991 1.415 -1.215; O 4.801 0.275 -0.017; H 4.337 -0.565 -0.300; H 5.747 0.071 0.014; O 3.312 -1.764 -0.782; H 2.967 -2.428 -0.146; H 3.520 -2.232 -1.623; O 2.994 0.815 -4.215; H 2.379 0.048 -4.161; H 3.818 0.449 -4.572; O 2.259 -4.988 -3.867; H 2.004 -4.597 -4.731; H 1.610 -4.567 -3.265"}, {"species": "[Hg(C₂O₄)(OH)(H₂O)]⁻", "spin": "singlet", "coordination_number": 4, "shape": "distorted seesaw", "opposite_each_other": ["OH and carboxyl O of C₂O₄"], "bonds_to_the_centre": [{"donor": "carboxyl O of C₂O₄", "B3LYP-D4_lengths_Å": [2.106, 2.491], "ωB97M-V_bond_orders": [0.28, 0.05]}, {"donor": "OH", "B3LYP-D4_lengths_Å": [2.026], "ωB97M-V_bond_orders": [0.48]}, {"donor": "H₂O", "B3LYP-D4_lengths_Å": [2.737], "ωB97M-V_bond_orders": ["under 0.03"]}], "ωB97M-V_charges_e": {"Hg": 1.39, "C₂O₄": -1.75, "H₂O": 0.02, "OH": -0.66}, "most_positive_proton": {"on": "O", "ωB97M-V_charge_e": 0.419, "B3LYP-D4_bond_length_Å": 0.97}, "ωB97M-V_levels_eV": {"highest filled": -9.584, "lowest empty": 0.285}, "ωB97M-V_dipole_D": 18.36, "ωB97M-V_SMD_solvation_energy_kJ_per_mol": -332.2, "CCSD_T1_diagnostic": 0.0179, "B3LYP-D4_zero_point_energy_kJ_per_mol": 158.2, "symmetry_number": 0.5, "searched": {"relaxations by the learned potential": 220, "constitutions ranked by DFT": 27, "forms that DFT began to relax": 9}, "other_forms": [{"form": "[Hg(C₂O₄)(OH)]⁻", "spin": "singlet", "shape": "T-shaped", "donors": {"carboxyl O of C₂O₄": 2, "OH": 1}, "free_energy_above_it_with_no_outer_waters_kJ_per_mol": {"ωB97M-V": -5.2, "PBE0-D3(BJ)": -8.3, "r²SCAN-D4": -4.4, "LC-ωPBE-D3(BJ)": -8.7}}], "B3LYP-D4_harmonic_wavenumbers_cm⁻¹": "25 27 41 58 72 83 103 127 139 157 241 252 281 355 487 490 531 574 771 854 892 894 1306 1423 1568 1642 1671 3764 3776 3843", "B3LYP-D4_atoms_Å": "Hg 0.000 0.000 0.000; O 0.343 2.457 -0.216; C -0.170 2.884 -1.289; O -0.153 4.057 -1.706; C -0.909 1.824 -2.192; O -0.937 0.594 -1.790; O -1.435 2.186 -3.244; O 2.236 -0.369 -1.535; O 0.692 -0.848 1.705; H 0.345 -1.754 1.725; H 1.919 -0.810 -2.340; H 2.777 -1.042 -1.091", "forms_compared_with_outer_waters": {"about": "Each is from its own search, and as DFT left it. Their free energies are by ωB97M-V and the learned potential's vibrations, and are unsure by about 10 kJ/mol. ", "forms": [{"form": "[Hg(C₂O₄)(OH)(H₂O)]⁻", "spin": "singlet", "shape": "seesaw", "donors": {"carboxyl O of C₂O₄": 2, "OH": 1, "H₂O": 1}, "free_energy_kJ_per_mol": 0}, {"form": "[Hg(C₂O₄)(OH)(H₂O)₂]⁻", "spin": "singlet", "shape": "trigonal bipyramidal", "donors": {"carboxyl O of C₂O₄": 2, "H₂O": 2, "OH": 1}, "free_energy_kJ_per_mol": 14}, {"form": "[Hg(C₂O₄)(OH)]⁻", "spin": "singlet", "shape": "T-shaped", "donors": {"carboxyl O of C₂O₄": 2, "OH": 1}, "free_energy_kJ_per_mol": 14}]}, "its_clusters_with_outer_waters": [{"hydrogen_bonds_given_to_the_outer_waters": 3, "hydrogen_bonds_taken_from_them": 7, "ωB97M-V_charge_on_them_e": -0.28, "B3LYP-D4_bonds_to_the_centre_Å": {"carboxyl O of C₂O₄": [2.13, 2.487], "OH": [2.042], "H₂O": [2.684]}, "ωB97M-V_chemical_potential_less_that_with_no_outer_waters_kJ_per_mol": -2.0}], "the_first_cluster's_B3LYP-D4_atoms_Å": "Hg 0.000 0.000 0.000; O -2.342 0.737 -0.395; C -2.338 1.851 -0.986; O -3.264 2.684 -1.023; C -1.022 2.212 -1.750; O 0.044 1.552 -1.458; O -1.041 3.100 -2.607; O 1.090 -2.654 -2.419; O 0.491 -1.579 1.198; H -0.335 -2.117 1.244; H 0.173 -2.810 -2.087; H 1.661 -2.686 -1.618; O -1.563 -2.932 -1.690; H -1.775 -2.803 -0.740; H -1.877 -2.131 -2.169; O 2.576 -2.695 -0.062; H 1.810 -2.345 0.470; H 2.726 -3.594 0.267; O -2.728 1.638 3.017; H -2.824 1.956 3.927; H -3.385 2.154 2.481; O -1.050 5.680 -5.609; H -1.786 5.319 -5.056; H -1.275 5.428 -6.517; O -0.108 1.722 2.055; H -1.042 1.725 2.368; H 0.354 1.114 2.675; O -2.007 -2.757 1.082; H -2.325 -3.557 1.525; H -2.622 -2.023 1.353; O 1.168 -0.325 3.487; H 0.908 -0.885 2.707; H 0.636 -0.657 4.226; O -2.121 -0.738 -3.345; H -1.173 -0.539 -3.546; H -2.493 -1.050 -4.183; O -4.525 2.913 1.401; H -4.156 2.787 0.492; H -5.346 2.398 1.411; O -3.598 -0.633 1.587; H -3.302 -0.117 0.800; H -3.328 -0.047 2.324; O -2.947 4.546 -3.959; H -2.373 4.011 -3.365; H -3.417 5.157 -3.372; O 0.588 -0.266 -3.657; H 0.639 0.444 -2.991; H 0.865 -1.087 -3.176; O 0.911 4.005 -4.429; H 0.302 4.608 -4.908; H 0.338 3.611 -3.739"}], "run_times": ["a search by a learned potential (OrbMol-v2, with a cheap continuum), with single points and forces by B3LYP-D4 in C-PCM water in PySCF, 2 runs (21 to 22 atoms): 441 to 539 s each on 16 vCPUs (Intel Xeon).", "relaxation of the likeliest forms by B3LYP-D4 in C-PCM water, in PySCF, 2 runs (19 to 21 atoms): 412 to 1,120 s each on 8 vCPUs (AMD EPYC, Intel Xeon).", "a search by a learned potential (OrbMol-v2, with a cheap continuum), with single points by B3LYP-D4 in C-PCM water in PySCF (3 atoms): 18 s on 8 vCPUs (AMD EPYC).", "relaxation of the likeliest forms by B3LYP-D4 in C-PCM water, in PySCF (3 atoms): 17 s on 4 vCPUs (AMD EPYC).", "vibrations by B3LYP-D4 in C-PCM water, in PySCF, 3 runs (3 to 10 atoms): 5 to 217 s each on 4 vCPUs (AMD EPYC, Intel Xeon).", "def2-TZVPD single points in PySCF, in four functionals in SMD water, and in ωB97M-V also in C-PCM and a vacuum, 9 runs (3 to 19 atoms): 11 to 863 s each on 4 vCPUs (AMD EPYC, Intel Xeon).", "vibrations by B3LYP-D4 in C-PCM water, in PySCF, 3 runs (12 to 16 atoms): 90 to 256 s each on 16 vCPUs (AMD EPYC).", "a search for forms with more bound waters by a learned potential (OrbMol-v2, with a cheap continuum), with single points by B3LYP-D4 in C-PCM water in PySCF, 2 runs (18 to 19 atoms): 40 to 94 s each on 8 vCPUs (Intel Xeon).", "a search of outer waters by a learned potential (OrbMol-v2, with a cheap continuum), 6 runs (45 to 55 atoms): 906 to 1,247 s each on 32 vCPUs (AMD EPYC, Intel Xeon).", "relaxation with outer waters by B3LYP-D4 in C-PCM water, in PySCF, 6 runs (45 to 55 atoms): 643 to 1,988 s each on 16 vCPUs (AMD EPYC, Intel Xeon).", "def2-TZVPD single points in PySCF, in three functionals in SMD water, 3 runs (51 to 55 atoms): 769 to 1,964 s each on 32 vCPUs (AMD EPYC, Intel Xeon).", "def2-TZVPD single points in PySCF, in three functionals in SMD water, 3 runs (45 to 48 atoms): 877 to 958 s each on 16 vCPUs (AMD EPYC).", "vibrations with outer waters by B3LYP-D4 in C-PCM water, in PySCF, 4 runs (51 to 52 atoms): 2,233 to 3,573 s each on 32 vCPUs (AMD EPYC, Intel Xeon)."]}